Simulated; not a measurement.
{"formula": "TiPd2Cu", "space_group": "Pmmn", "property": "plasma frequency and Fermi velocity", "method": {"name": "r²SCAN", "program": "The DFT code and BoltzTraP2 26.3.1", "known_error": "In our tests on 28 metals, its plasma frequencies missed the measured ones by 13% in the median and were mostly too high, most of all in the magnets Fe and FeSn, at 1.7 and 2.6 times the measured."}, "notes": ["BoltzTraP2 interpolated the bands from 300 irreducible k-points. The sums over the Fermi surface are at 300 K, without spin–orbit coupling. The plasma frequency is Drude's, unscreened. All electrons are taken to have one mean free path λ, which isn't calculated. Correlations that make electrons heavier are left out."], "caution": "The crystal's structure or ground state is in some doubt; see the notes after the results.", "structure": {"origin_choice": 2, "cell": {"a": 4.44, "b": 5.463, "c": 4.654}, "sites": [["Ti", "2a", 0.25, 0.25, 0.1619], ["Pd", "4e", 0.25, -0.0001, 0.6823], ["Cu", "2b", 0.25, 0.75, 0.1812]], "relaxed_in": "r²SCAN", "starting_structure": "a calculated one from the Alexandria database"}, "values": {"plasma_frequency_eV": 4.43, "rms_fermi_velocity_1e5_m_per_s": 4.7, "resistivity_times_mean_free_path_1e-16_ohm_m2": 12.5, "lowest_plasma_frequency_eV": 3.45, "highest_plasma_frequency_eV": 4.92, "resistivity_times_mean_free_path_along_best_axis_1e-16_ohm_m2": 10.3, "resistivity_times_mean_free_path_along_worst_axis_1e-16_ohm_m2": 20.6}, "ground_state": {"method": "r²SCAN", "program": "dft", "energy_above_hull_meV_per_atom": 15, "magnetic_order": "none"}, "notes_on_the_results": {"notes": ["The plasma frequency is 4.92 eV along a, 4.77 along b and 3.45 along c, with a root mean square of 4.43. On their own k-mesh, these sums have 0.48 states per eV and atom at the Fermi level.", "The resistivity times λ is 10.3 × 10⁻¹⁶ Ω m² along a, 10.5 along b and 20.6 along c, with a harmonic mean of 12.5.", "The remaining notes are on the crystal's structure and ground state.", "The crystal lies 15 meV per atom above another structure of this formula, one from Alexandria in space group I4/mmm."]}, "run_times": {"this_property": ["r²SCAN single point with band energies (8 atoms, 360 k-points, bands at 112 k-points): 26 s on 4 vCPUs (AMD EPYC).", "r²SCAN single point with band energies, 2 runs (8 atoms, 360 k-points): 9 s (bands at 300 k-points) and 11 s (bands at 320 k-points) on 16 vCPUs (AMD EPYC).", "BoltzTraP2, band interpolation and Boltzmann transport, 2 runs (8 atoms, 6 bands): 4 s (112 irreducible k-points) and 4 s (300 irreducible k-points) on 4 vCPUs (AMD EPYC).", "Together these used 7.6 vCPU-minutes."]}}